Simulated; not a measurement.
{"property": "capture of carriers at a defect's level", "host": "polar orthorhombic HfO₂", "formula": "HfO2", "space_group": "Pca2_1", "defect": "La on a site of Hf", "symbol": "La_Hf", "level": "(+2/+1)", "series": ["Capture at the levels of La_Hf in polar orthorhombic HfO₂", "Capture at the (+2/+1) level of La_Hf in polar orthorhombic HfO₂, alone and with a neighbouring defect", "Capture at the (+2/+1) level of defects on a site of Hf in polar orthorhombic HfO₂", "Capture at the (+2/+1) level of La on a cation's site, in several hosts"], "method": "Every value is calculated by DFT, and not measured, in our plane-wave PAW DFT code. Each is under its method's name: the screened hybrid HSE06; DD-r²SCAN, which is r²SCAN with a share of 1/ε∞ = 0.212 of unscreened exact exchange; the middle-range hybrid HISS; or plain r²SCAN, whose gap is too narrow. The cell has 144 sites, on r²SCAN's lattice, with one mean-value k-point and smooth cutoffs centred on 510 eV (HSE06 and HISS) and 540 eV (DD-r²SCAN and r²SCAN). Each charge's start came from a search of many sites, shapes and spins in r²SCAN and HSE06, on an earlier build. HSE06 relaxed those starts. To find two states that a downhill path joins, one charge's structure is then given the other charge and relaxed. Each method relaxed both states at those spins, and followed each along the line through the minima, with closed shells kept unpolarised. Lower electronic states were searched for at both minima's structures, and not at the other points. The points take a looser SCF tolerance than the default, which moved a test's energy by under 0.2 meV. Where the carrier leaves its orbital on the defect, the difference of the two curves is extended as a straight line. Levels have Kumagai and Oba's correction (Phys. Rev. B 89, 195205), and count from that method's own band edges. The ions beyond the cell are added, as a second vibration that a point charge displaces, to the relaxation energies, Huang–Rhys factors, light, barriers and cross-sections. Cross-sections follow Alkauskas, Yan and Van de Walle (Phys. Rev. B 90, 075202), on each method's anharmonic curves. All take HSE06's electron–phonon coupling with the bands within 26 meV of the edge, uncorrected for the cell's charge, and a point charge's Sommerfeld factor at HSE06's harmonic mean mass. That analysis is by our own code. There is no spin–orbit coupling, dispersion term, vibrational entropy or narrowing of the gap by vibrations.", "lab_check": {"result": "This kind missed most of the marks that were set before it was compared with measurements. Only its levels passed. The figures are HSE06's, mostly for Si, Ge and GaN, and no gate oxide or silicon nitride was checked.", "levels": "Passed in HSE06 and DD-r²SCAN, and missed in the other two. 55 of 57 were found, and missed by 0.13 eV on average (10% of the gap), and by up to 0.67. DD-r²SCAN's missed by 0.13, HISS's by 0.18 and r²SCAN's by 0.28. Differences within a host missed by 0.14 eV, which is 90% of their mean size, though those over 0.2 eV had the right sign in 93% of pairs. The only three in oxides (Ga₂O₃ and ZnO) were all about 0.4 eV too shallow (34 to 71% of their depth). HSE06's gaps of GaN and AlN are 8% too narrow, and the other hybrids' 5 to 16% too wide. Oxides' gaps may be further off.", "relaxation_energies": "Missed. 20 were too large by 0.17 eV on average (53% of the measured mean), as an offset and not a factor, and the other hybrids' were larger still. In GaN about 0.07 eV of that comes from how the measured ones are defined. Changes within a host were good to 28%, and those over 0.1 eV had the right sign in 96% of pairs. Ten phonon energies were 37% too low, largely as they leave out the ions beyond the cell.", "light": "Missed. All 16 energies were too low, by 0.45 eV on average (17%; DD-r²SCAN's missed by 12% and HISS's by 11%) and by up to 1.3 in ZnO, though changes over 0.2 eV within a host all had the right sign. Ten widths in GaN were within 11% on average, but their order was unreliable.", "cross_sections": "Missed badly. 30 of 44 got a value. The 16 that release under three times their relaxation energy were off by a median factor of 10, and by up to 10⁵. The other 14 were off by a median factor of about 6,000, and by up to 10¹⁰ or more, nearly all too low, as were all 7 at attractive centres.", "barriers": "Missed. The cross-sections' own had a value for only 11, which missed by 0.02 eV on average, or as much as their size. Of the 16 classical barriers on the curves, 8 were under 0.1 eV, and the rest were 0.12 to 2.3 eV. So a high barrier or a small cross-section here doesn't show that the real capture is slow."}, "known_error": "A random sample, of 69 levels of 25 defects, was repeated in HSE06 in a cell about twice as large, at one k-point. In gaps over 2 eV the levels moved by 0.3% of the gap on average, the relaxation energies by 1.5% of their mean and the barriers by 5% of theirs. In narrower gaps those were 1.3%, 7% and 27%, the last mostly in a few cases. Cross-sections typically moved under twofold, but at worst by over 10⁵ (in Ge). By the later, fuller set of those repeats, about one in nine distances between the minima, and one in seven Huang–Rhys factors, moved by 10% or more. Searching 26 crossings in all coordinates changed their barriers by about 20% of their mean, and lowered 5 by over 0.1 eV. In a small cell, VASP's HSE06 repeated 172 sums of the two relaxation energies to 0.3% of their mean in the wider gaps, and to 0.5% in the narrower. In one more it ended in another electronic state, and was 55% higher. A barrier that rests on an extended curve is rough. Searching 61 defects again, with three times the random moves, found a lower state at 7 of their 183 stable charges (4%).", "definitions": "Q is the mass-weighted distance along the straight line from the higher charge's minimum (x = 0) to the lower's (x = 1). A charge's relaxation energy is its energy at the other's structure above its own minimum. Its phonon energy is from the cell's curvature along Q about that minimum, and its Huang–Rhys factor counts the phonons in its relaxation. A barrier on the curves is the least classical energy at which the two states meet, with the carrier at its band's edge. Tunnelling or a crossing off the line can make a real activation energy far lower, and a repulsive centre's field adds to it. Marcus's is (released − λ)²/4λ, for the mean relaxation energy λ, where the two are within twofold. A capture is inverted if it releases more than the final charge's relaxation energy. Light's energies are vertical ones, between the level and that band's edge. They're given where they lie in the gap and both charges keep the carrier on the defect, and don't show that it glows. A width is at half height, for a Gaussian. It takes one vibration along the line for all those in the cell, and so is narrower than they would give wherever soft and stiff ones both take part. A cross-section is for direct capture by many phonons alone, into one final structure, and is the coefficient over √(3kT/m), with the density-of-states mass. It leaves out capture through excited or hydrogen-like states, other vibrations, Auger capture and light, so a real one can be far larger. The carrier is taken to be in its band, though many oxides trap holes by themselves. A host's atom between the sites, with an empty site beside it, has sometimes just swung aside by about 1 Å, with its bonds whole. A small v is a vacancy.", "notes_with_values_in_HSE06_unless_they_name_another_method": ["Some of these results are doubtful; see the notes after them."], "band_gap_eV": {"HSE06": 6.09, "DD-r²SCAN": 6.88, "HISS": 6.97, "r²SCAN": 4.94}, "level_above_valence_band_eV": {"HSE06": 0.39, "DD-r²SCAN": 0.77, "HISS": 0.8, "r²SCAN": -0.21}, "distance_between_the_minima_u½Å": {"HSE06": 3.18, "DD-r²SCAN": 3.23, "HISS": 3.32, "r²SCAN": 2.74}, "longest_move_of_an_atom_Å": {"HSE06": 0.28, "DD-r²SCAN": 0.28, "HISS": 0.19, "r²SCAN": 0.23}, "part_of_each_relaxation_energy_from_ions_beyond_the_cell_eV": 0.29, "states": [{"charge": 2, "net_spin_μB": 3, "structure_in_HSE06": "One La lies on a 7-fold site of Hf, with 8 O at 2.28 to 2.95 Å.", "relaxation_is_a_rough_one_from_an_extended_curve_in": "HSE06, DD-r²SCAN and r²SCAN", "relaxation_energy_eV": {"HSE06": 1.05, "DD-r²SCAN": 1.15, "HISS": 1.27, "r²SCAN": 0.67}, "phonon_energy_meV": {"HSE06": 28, "DD-r²SCAN": 29, "HISS": 29, "r²SCAN": 22}, "Huang_Rhys_factor": {"HSE06": 31.0, "DD-r²SCAN": 34.0, "HISS": 38.0, "r²SCAN": 21.0}}, {"charge": 1, "net_spin_μB": 2, "structure_in_HSE06": "One La lies on a 7-fold site of Hf, with 8 O at 2.28 to 3.03 Å.", "relaxation_energy_eV": {"HSE06": 1.5, "DD-r²SCAN": 1.56, "HISS": 1.48, "r²SCAN": 0.89}, "phonon_energy_meV": {"HSE06": 31, "DD-r²SCAN": 31, "HISS": 30, "r²SCAN": 29}, "Huang_Rhys_factor": {"HSE06": 43.0, "DD-r²SCAN": 44.0, "HISS": 43.0, "r²SCAN": 24.0}}], "electron_capture": {"reaction": "La_Hf(+2) + e⁻ → La_Hf(+1)", "centre": "attractive", "energy_released_eV": {"HSE06": 5.7, "DD-r²SCAN": 6.11, "HISS": 6.17, "r²SCAN": 5.14}, "barrier_rests_on_an_extended_curve_in": "HSE06, DD-r²SCAN, HISS and r²SCAN", "barrier_on_the_curves_eV": {"HSE06": "over 2.5", "DD-r²SCAN": "over 2.5", "HISS": "over 2.5", "r²SCAN": "over 2.5"}, "Marcus's_barrier_eV": {"HSE06": "over 2.5", "DD-r²SCAN": "over 2.5", "HISS": "over 2.5", "r²SCAN": "over 2.5"}, "emitted_light_eV": {"HSE06": 4.21, "DD-r²SCAN": 4.55, "HISS": 4.69, "r²SCAN": 4.25}, "its_width_at_0_K_eV": {"HSE06": 0.61, "DD-r²SCAN": 0.63, "HISS": 0.58, "r²SCAN": 0.41}, "doubts_on_the_cross_section": "In HSE06 the capture releases over three times its relaxation energy, where one vibration gives far too little, and other routes usually take over. An attractive centre often captures much faster through its hydrogen-like states.", "direct_multiphonon_cross_section_at_300_K_cm²": {"HSE06": "under 1e-24", "DD-r²SCAN": "under 1e-24", "HISS": "under 1e-24", "r²SCAN": "under 1e-24"}, "in_HSE06": {"coupling_eV_per_u½Å": 0.014, "coupling_taken_at": "La_Hf(+2)", "Sommerfeld_factor_at_300_K": 20.0}}, "hole_capture": {"reaction": "La_Hf(+1) + h⁺ → La_Hf(+2)", "centre": "repulsive", "energy_released_eV": {"HSE06": 0.39, "DD-r²SCAN": 0.77, "HISS": 0.8, "r²SCAN": -0.21}, "barrier_rests_on_an_extended_curve_in": "DD-r²SCAN, HISS and r²SCAN", "barrier_on_the_curves_eV": {"DD-r²SCAN": 0.04, "HISS": 0.06}, "Marcus's_barrier_eV": {"HSE06": 0.15, "DD-r²SCAN": 0.06, "HISS": 0.06, "r²SCAN": 0.31}, "absorbed_light_that_frees_the_carrier_eV": {"HSE06": 1.88, "DD-r²SCAN": 2.33, "HISS": 2.28, "r²SCAN": 0.68}, "direct_multiphonon_cross_section_at_300_K_cm²": {"HSE06": 3.3e-18, "DD-r²SCAN": 1.2e-16, "HISS": 5.4e-17, "r²SCAN": 1.3e-21}, "its_range_among_the_hybrids_in_decades": 1.6, "in_HSE06": {"coupling_eV_per_u½Å": 0.035, "coupling_taken_at": "La_Hf(+2)", "Sommerfeld_factor_at_300_K": 0.0097, "coefficient_at_300_K_cm³_per_s": 2.1e-11, "cross_section_cm²": {"150 K": 1e-19, "450 K": 1.8e-17}, "its_activation_energy_near_300_K_eV": 0.12}}, "agreement_between_methods": {"the_level_lies": {"in the gap's lower half": "HSE06, DD-r²SCAN and HISS", "outside the gap": "r²SCAN"}, "the_lower_barrier_on_the_curves_is": {"the hole's": "HSE06, DD-r²SCAN, HISS and r²SCAN"}, "the_electron's_capture_is": {"inverted": "HSE06, DD-r²SCAN, HISS and r²SCAN"}, "the_hole's_capture_is": {"not inverted": "HSE06, DD-r²SCAN, HISS and r²SCAN"}, "range_of_λ_among_the_hybrids_as_percent_of_its_mean": 8}, "atoms_in_HSE06": {"orbital_that_takes_the_carrier": "By Löwdin's projections at x = 0.5 and one k-point, which can make like atoms differ, it has 39% on O9 (mostly p) and 36% on O6 (mostly p), and 8% on the half of the atoms that is furthest from the defect.", "bonds_and_near_distances_that_change_most_Å_from_+2_to_+1": ["O6–O9 2.26 → 2.65", "Hf3–O9 2.297 → 2.107", "O6–O7 3.05 → 3.19", "O6–Hf2 2.087 → 1.997", "O6–La1 2.437 → 2.352", "O10–Hf1 2.166 → 2.249", "O8–La1 2.951 → 3.030", "Hf1–O11 2.213 → 2.275"], "columns": "atom | place at x = 0, in Å from the defect's middle | move to x = 1, in Å | moments at x = 0 and 1, in μB | Bader charges likewise", "nearest_atoms": ["La1 | 0.00 0.00 0.00 | 0.00 0.01 0.02 | 0.08 0.07 | 2.22 2.20", "O1 | -1.41 -1.18 1.35 | -0.02 0.00 0.00 | 0.01 0.01 | -1.37 -1.37", "O2 | -0.82 2.02 -0.74 | -0.01 0.00 0.01 | 0.49 0.50 | -1.04 -1.04", "O3 | 1.24 -1.54 -1.32 | 0.00 0.00 0.00 | 0.01 0.00 | -1.39 -1.39", "O4 | -1.61 -1.19 -1.32 | 0.00 0.00 0.00 | 0.00 0.00 | -1.38 -1.38", "O5 | 1.32 -1.49 1.35 | 0.02 0.00 -0.01 | 0.02 0.02 | -1.37 -1.37", "O6 | 0.89 1.10 1.98 | -0.22 -0.15 0.09 | 0.44 0.00 | -1.09 -1.36", "O7 | 2.13 0.98 -0.80 | 0.02 -0.02 0.04 | 0.34 0.34 | -1.16 -1.16", "O8 | -1.86 1.49 1.74 | -0.10 0.03 0.02 | 0.02 0.00 | -1.39 -1.39", "Hf1 | 2.39 -0.22 2.63 | -0.02 0.13 -0.04 | -0.01 0.00 | 2.77 2.78", "Hf2 | -0.32 2.69 2.60 | 0.01 -0.08 0.00 | 0.01 0.00 | 2.78 2.77", "O9 | 3.09 1.56 1.82 | 0.14 0.05 0.02 | 0.45 0.00 | -1.09 -1.38", "O10 | 1.11 -1.49 3.84 | 0.01 0.01 0.00 | 0.00 0.00 | -1.39 -1.39", "O11 | 3.92 -1.11 1.31 | 0.01 0.01 -0.02 | 0.00 0.00 | -1.39 -1.39", "O12 | 5.76 0.90 1.82 | 0.08 -0.01 0.00 | 0.03 0.01 | -1.37 -1.38", "Hf3 | 4.99 2.61 2.58 | -0.02 -0.04 -0.03 | 0.01 0.00 | 2.78 2.78"]}, "curves_in_HSE06": {"columns": "x | Q in u½Å | the cell's energy in eV above its own minimum, of La_Hf(+2) | of La_Hf(+1). Brackets mark a point that the curve leaves out, as one charge's electrons are changing their state there or before it, and a dash one that wasn't obtained.", "points": ["-1.44 | -4.58 | 2.633 | –", "-1.10 | -3.50 | 1.430 | –", "-0.76 | -2.40 | 0.627 | –", "-0.40 | -1.27 | 0.164 | (1.487)", "0.00 | 0.00 | 0.000 | 1.202", "0.25 | 0.80 | 0.056 | 0.667", "0.50 | 1.59 | 0.211 | 0.292", "0.75 | 2.39 | 0.439 | 0.072", "1.00 | 3.18 | (0.620) | 0.000", "1.35 | 4.29 | (0.745) | 0.137", "1.73 | 5.50 | (1.179) | 0.601", "2.11 | 6.71 | (1.951) | 1.407", "2.50 | 7.96 | (3.122) | 2.615"]}, "host_crystal": {"primitive_cell_Å": ["0.0000 5.0301 0.0000", "0.0000 0.0000 5.0588", "5.2461 0.0000 0.0000"], "supercell_matrix": [[-2, 1, -1], [1, -2, -1], [-1, -2, 1]], "nearest_image_Å": 12.4, "means_over_directions_in_r²SCAN": {"optical_permittivity": 4.71, "static_permittivity": 21.6, "mean_longitudinal_optical_phonon_meV": 81}, "masses_of_one_band_and_valley_in_HSE06": {"electron": {"density_of_states": 1.9, "harmonic_mean": 1.8}, "hole": {"density_of_states": 3.5, "harmonic_mean": 1.9}}}, "notes_on_the_results": {"notes_with_values_in_HSE06_unless_they_name_another_method": ["The search for starts, in HSE06 or r²SCAN, met a state well under its own lowest La_Hf(+2), at this charge or another, in which the host had rearranged further or another defect had formed. That state wasn't taken as a start.", "In the search for starts La_Hf(+2) had another spin within 0.1 eV, so its spin is undecided.", "The search for starts, in HSE06 or r²SCAN, met a state well under its own lowest La_Hf(+1), at this charge or another, in which the host had rearranged further or another defect had formed. That state wasn't taken as a start.", "When the lowest La_Hf(+2) was given an electron, it relaxed to a state 0.10 eV above the lowest La_Hf(+1).", "In HISS the carrier changes its orbital on the defect between the minima. The curves keep to one orbital, so barriers beyond that change are less sure.", "In r²SCAN the level lies outside the gap, so one of the two charges would give up its carrier to a band.", "With no defect, this host traps two holes in HSE06 as an O–O bond, and this level is little deeper than that, if at all. "]}, "run_times": ["HSE06 relaxation and search for lower electronic states in our DFT code, 4 runs (144 atoms): 44 to 62 s each on one H100.", "HSE06 in our DFT code: both charges' relaxations, the points of both curves, and the searches for lower electronic states (144 atoms): 349 s on one H100.", "HSE06 relaxation of the perfect supercell, and band edges in the primitive cell, in our DFT code (144 atoms): 20 s on one H200.", "HSE06 electron–phonon couplings with the band edges in our DFT code (144 atoms): 140 s on one H100.", "DD-r²SCAN in our DFT code: both charges' relaxations, the points of both curves, and the searches for lower electronic states (144 atoms): 411 s on one H100.", "DD-r²SCAN relaxation of the perfect supercell, and band edges in the primitive cell, in our DFT code (144 atoms): 23 s on one H200.", "HISS in our DFT code: both charges' relaxations, the points of both curves, and the searches for lower electronic states (144 atoms): 397 s on one H100.", "HISS relaxation of the perfect supercell, and band edges in the primitive cell, in our DFT code (144 atoms): 46 s on one H200.", "r²SCAN in our DFT code: both charges' relaxations, the points of both curves, and the searches for lower electronic states (144 atoms): 1,667 s on 32 vCPUs (AMD EPYC 9755).", "r²SCAN relaxation of the perfect supercell, and band edges in the primitive cell, in our DFT code (144 atoms): 34 s on 32 vCPUs (AMD EPYC)."]}